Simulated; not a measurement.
{"formula": "K11Cd2Sb5", "space_group": "P-1", "property": "Bader charges", "method": {"name": "r²SCAN+rVV10, with Bader's analysis of the density", "program": "our DFT code", "known_error": "In our tests on over 100 crystals, our DFT code's and VASP's mean charges of an element differed by 0.01 e in the median, and by about 0.3 e at most, in perchlorates, where our DFT code's match a calculation with all the electrons."}, "notes": ["Sites are numbered by element in the order of the structure's list, and are given only where an element's atoms differ by 0.05 e or more.", "A Bader charge is not an oxidation state: in a salt it's usually smaller, and in an alloy it also counts how the atoms share the space.", "Our own script averages the atoms' charges, and gives any maximum of the density on a bond between two like atoms of a non-metal or metalloid to those atoms.", "The values leave out spin–orbit coupling.", "The remaining notes are on the crystal's structure and ground state.", "Without spin–orbit coupling, a narrow gap in r²SCAN+rVV10 of a compound of Sb, Te, Hg or Tl can be too wide as well as too narrow."], "values": {"mean_charges_e": {"K": 0.72, "Cd": 0.09, "Sb": -1.63}, "charges_of_unlike_sites_e": {"Sb1": -1.43, "Sb2": -1.68, "Sb3": -1.67, "Sb4": -1.68, "Sb5": -1.69}, "mean_basin_volumes_Å3": {"K": 25.8, "Cd": 31.8, "Sb": 65.8}}, "structure": {"cell": {"a": 9.869, "b": 11.942, "c": 12.773, "alpha": 103.54, "beta": 97.24, "gamma": 107.61}, "sites": [["K", "2i", 0.054, 0.2069, 0.2668], ["K", "2i", 0.126, 0.4067, 0.0169], ["K", "2i", 0.1428, 0.9245, 0.0362], ["K", "2i", 0.2058, 0.0594, 0.5711], ["K", "2i", 0.2057, 0.5785, 0.5703], ["K", "2i", 0.3056, 0.3945, 0.776], ["K", "2i", 0.3428, 0.9082, 0.7839], ["K", "2i", 0.3663, 0.8262, 0.4404], ["K", "2i", 0.365, 0.334, 0.469], ["K", "2i", 0.3958, 0.7508, 0.1415], ["K", "2i", 0.4157, 0.2712, 0.1351], ["Cd", "2i", 0.0543, 0.5429, 0.2824], ["Cd", "2i", 0.0539, 0.8752, 0.2859], ["Sb", "2i", 0.0004, 0.2641, 0.5518], ["Sb", "2i", 0.1899, 0.1318, 0.8655], ["Sb", "2i", 0.1915, 0.6472, 0.8661], ["Sb", "2i", 0.3389, 0.5275, 0.2997], ["Sb", "2i", 0.3403, 0.0442, 0.308]], "relaxed_in": "r²SCAN+rVV10", "starting_structure": "a calculated one from the Materials Project"}, "ground_state": {"method": "r²SCAN+rVV10", "program": "our DFT code", "energy_above_hull_meV_per_atom": 0, "magnetic_order": "none"}, "run_times": {"this_property": ["Our DFT code, r²SCAN+rVV10 single point with Bader charges (36 atoms, 36 k-points): 80 s on 16 vCPUs (AMD EPYC)."]}}